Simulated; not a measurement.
{"formula": "Ag2MgAlSe4", "space_group": "I-4", "property": "orbital make-up of the electronic states", "method": {"name": "r²SCAN+rVV10, with Löwdin's projections of the states", "program": "our DFT code", "known_error": "In our tests on 61 crystals, our DFT code and VASP agreed within 0.05 eV on a centre and 1 point on a share nine times in ten, but another choice of orbitals often changes a share by 10 to 60% of itself, and typically moves a centre by 0.1 eV, or by 0.3 for an early metal's d and 0.7 for a metal's p."}, "notes": ["Our DFT code projects the states on free atoms' orbitals, made orthogonal by Löwdin's method, and our own script averages over energy, so counts and shares are approximate.", "A shell's centre is the mean energy of the middle 80% of its filled states, over all its element's atoms, and its marks are the means around their 10% and 90% points. Its count includes its share of the bonds, so a formally empty shell has one too.", "Energies are from the Fermi level, and states are counted down to −12 eV, or −17 for Al 3p and Se 4p. A shell may have gaps between its marks, so its centre is a mean and needn't be a level. Weight in a distant band can pull a mark far out, and the centre too.", "Densities of states are of both spins, and are converged to about 5%, except beside narrow peaks and in dips. Those at the Fermi level are averaged over about 0.1 eV, so beside a steep edge they take in its tail.", "The rest of the states lies in shells that aren't named, such as most elements' outer s, or in no orbital, as between the atoms. Most metals' empty p shells aren't projected on, so their neighbours' counts and shares take in part of that weight.", "These states are calculated without spin–orbit coupling, which would split Se 4p."], "structure": {"cell": {"a": 5.988, "c": 11.219}, "sites": [["Ag", "2a", 0, 0, 0], ["Ag", "2c", 0, 0.5, 0.25], ["Mg", "2b", 0, 0, 0.5], ["Al", "2d", 0, 0.5, 0.75], ["Se", "8g", 0.2302, 0.2635, 0.6308]], "relaxed_in": "r²SCAN+rVV10", "starting_structure": "a calculated one from the Alexandria database"}, "values": {"filled_shells": {"Ag 4d": {"electrons_per_atom": 9.8, "centre_eV": -3.3, "lower_mark_eV": -4.2, "upper_mark_eV": -1.3}, "Al 3p": {"electrons_per_atom": 1.7, "centre_eV": null, "lower_mark_eV": null, "upper_mark_eV": -1.6}, "Se 4p": {"electrons_per_atom": 4.9, "centre_eV": -2.42, "lower_mark_eV": -4.5, "upper_mark_eV": -0.4}}, "states_at_the_fermi_level_per_eV_per_atom": 0.92, "mean_states_per_eV_per_atom_in_ranges_from_the_fermi_level": {"−1.5 to 0 eV": 0.8, "−0.3 to 0 eV": 0.81, "0 to 0.3 eV": 0.41, "0 to 1.5 eV": 0.082}, "shares_at_the_fermi_level_percent": {"Se 4p": 74, "Ag 4d": 22, "Al 3p": 1, "the rest": 4}, "states_at_the_fermi_level_per_eV_per_atom_of_its_element": {"Ag 4d": 0.8, "Al 3p": 0.049, "Se 4p": 1.36}}, "ground_state": {"method": "r²SCAN+rVV10", "program": "our DFT code", "energy_above_hull_meV_per_atom": 92, "magnetic_order": "none"}, "notes_on_the_results": {"notes": ["Part of Al 3p lies far down, among the s bands, which pull its lower mark down to −12.6 eV, and can pull its centre too, which comes out at −6.06 eV, so neither is given as a value.", "Within 1.5 eV of the Fermi level the density of states, per eV and atom and averaged over about 0.1 eV, is highest (1.03) at −0.70 eV. It stays above half of that from −1.48 to +0.13 eV. Within 1.5 eV of the Fermi level it is lowest (0.000) at +1.25 eV."]}, "run_times": {"this_property": ["Our DFT code, r²SCAN+rVV10 single point with density of states (8 atoms, 7×7×7 k-mesh, 13×13×13 k-mesh for the density of states): 30 s on 16 vCPUs (AMD EPYC)."]}}